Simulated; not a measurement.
{"formula": "Ta3SBr7", "space_group": "Cm", "property": "Seebeck coefficient against doping and temperature", "of": {"carriers": "electrons"}, "method": {"name": "Boltzmann equation at a constant relaxation time, on HSE06's bands with spin–orbit coupling, as our own script fitted them to its levels and r²SCAN's", "program": "The DFT code and BoltzTraP2 26.3.1", "known_error": "In our tests on 16 doped crystals with gaps under 1 eV in r²SCAN, it missed 66 measured coefficients by 20 μV/K in the median, and nine in ten by under 70."}, "notes": ["BoltzTraP2 interpolated the bands from 92 k-points that symmetry leaves distinct, and misses further points near the edges by about 1 meV.", "Each mass is that of one parabolic band with as many electrons and the same conductivity or Seebeck coefficient.", "The values without an axis are for grains of all orientations side by side. In so low a symmetry the axes are the conductivity's principal ones, which are found anew at each doping and temperature.", "While one sign of carrier conducts, the coefficient depends on how the relaxation time changes with energy, and not on its length. The second set of values has scattering in proportion to the density of states, which in doped crystals missed measurements by more, nearly always falling short, and sometimes had the wrong sign.", "The highest power factor is sought among the dopings of 10¹⁷ to 10²¹ per cm³ that give the coefficient the carriers' own sign, and leave the Fermi level within 0.5 eV of the gap.", "Doping only moves the Fermi level in the static crystal's bands, which is crude at 10²¹ per cm³. Phonon drag and polarons are left out, and whether the crystal can be so doped or so heated isn't calculated."], "caution": "Some of these results are doubtful; see the notes after them.", "structure": {"cell": {"a": 12.271, "b": 7.081, "c": 8.775, "beta": 133.88}, "sites": [["Ta", "2a", 0, 0, 0], ["Ta", "4b", 0.2015, 0.2007, 0.0014], ["S", "2a", -0.0016, 0, 0.7253], ["Br", "2a", 0.4367, 0, 0.2709], ["Br", "2a", 0.5209, 0, 0.7766], ["Br", "2a", 0.91, 0, 0.2203], ["Br", "4b", 0.1819, 0.2534, 0.2686], ["Br", "4b", 0.2736, 0.2463, 0.7758]], "relaxed_in": "r²SCAN+rVV10", "starting_structure": "a calculated one from the Materials Project"}, "values": {"net_doping_per_cm3": [1e+18, 1e+19, 1e+20, 1e+21], "seebeck_coefficient_microvolt_per_K": {"300 K": [-664, -466, -275, -110], "600 K": [-739, -540, -343, -146], "900 K": [-753, -560, -361, -157]}, "seebeck_coefficient_with_scattering_by_density_of_states_microvolt_per_K": {"300 K": [-566, -369, -182, -59], "600 K": [-686, -488, -293, -123], "900 K": [-734, -538, -341, -151]}, "seebeck_coefficient_by_axis_microvolt_per_K": {"best conducting": {"300 K": [-674, -477, -283, -106], "600 K": [-738, -539, -341, -142], "900 K": [-753, -557, -358, -153]}, "second": {"300 K": [-644, -446, -259, -115], "600 K": [-740, -542, -345, -154], "900 K": [-757, -564, -366, -164]}, "third": {"300 K": [-666, -469, -279, -117], "600 K": [-741, -542, -344, -146], "900 K": [-748, -561, -362, -158]}}, "conductivity_over_relaxation_time_1e18_per_ohm_m_s": {"300 K": [0.0093, 0.093, 0.89, 7.0], "600 K": [0.0063, 0.063, 0.62, 5.3], "900 K": [0.0048, 0.048, 0.47, 4.1]}, "conductivity_over_relaxation_time_by_axis_1e18_per_ohm_m_s": {"best conducting": {"300 K": [0.016, 0.16, 1.5, 13], "600 K": [0.011, 0.11, 1.1, 9.2], "900 K": [0.0083, 0.082, 0.81, 7.1]}, "second": {"300 K": [0.0085, 0.084, 0.78, 5.5], "600 K": [0.0054, 0.054, 0.52, 4.5], "900 K": [0.0042, 0.041, 0.41, 3.6]}, "third": {"300 K": [0.0037, 0.037, 0.36, 2.9], "600 K": [0.0026, 0.026, 0.25, 2.2], "900 K": [0.002, 0.02, 0.19, 1.7]}}, "undoped_seebeck_coefficient_microvolt_per_K": {"900 K": -491}, "undoped_seebeck_coefficient_with_scattering_by_density_of_states_microvolt_per_K": {"900 K": -750}, "undoped_seebeck_coefficient_by_axis_microvolt_per_K": {"best conducting": {"900 K": -698}, "second": {"900 K": -401}, "third": {"900 K": -90}}, "undoped_conductivity_over_relaxation_time_1e18_per_ohm_m_s": {"900 K": 0.00051}, "undoped_conductivity_over_relaxation_time_by_axis_1e18_per_ohm_m_s": {"best conducting": {"900 K": 0.00077}, "second": {"900 K": 0.00047}, "third": {"900 K": 0.00029}}, "undoped_carriers_of_each_sign_per_cm3": {"900 K": 8.1e+16}, "fermi_level_above_the_conduction_band_bottom_eV": {"300 K": [-0.13, -0.07, -0.01, 0.07], "600 K": [-0.33, -0.22, -0.09, 0.04], "900 K": [-0.55, -0.37, -0.19, 0.0]}, "conductivity_mass_in_electron_masses": {"300 K": [3.0, 3.0, 3.2, 4.0], "600 K": [4.5, 4.5, 4.6, 5.3], "900 K": [5.9, 5.9, 6.0, 6.8]}, "seebeck_mass_in_electron_masses": {"300 K": [3.8, 3.8, 3.9, 4.1], "600 K": [3.3, 3.3, 3.3, 2.9], "900 K": [2.6, 2.6, 2.5, 2.2]}, "highest_power_factor_over_relaxation_time_1e10_W_per_m_K2_s": {"300 K": 9.7, "600 K": 12, "900 K": 11}, "doping_at_that_power_factor_per_cm3": {"300 K": 5e+20, "600 K": 6e+20, "900 K": 6e+20}, "seebeck_coefficient_at_that_power_factor_microvolt_per_K": {"300 K": -156, "600 K": -189, "900 K": -199}, "gap_of_these_bands_eV": 1.58}, "ground_state": {"method": "r²SCAN+rVV10", "program": "dft", "energy_above_hull_meV_per_atom": 0, "magnetic_order": "none"}, "notes_on_the_results": {"notes": ["The bands are r²SCAN's, corrected by a fit to HSE06's own levels at 43 k-points. Near the edges the fit misses a point that is left out of it by about 3 meV, on average.", "The bands have a gap of 1.58 eV, against a gap of 1.01 eV in r²SCAN with spin–orbit coupling.", "Within 0.3 eV of their bottom, the conduction bands have minima at the zone-boundary point k = (1, 0, −0.5) (one valley) and at Γ (one valley, in one spin–orbit branch, 0.07 eV higher). Here k is in the reciprocal axes of the conventional cell. Valleys with a barrier of under 15 meV between them count as one. Where the coupling parts the spins, a valley that is named for a point may lie beside it.", "The undoped values hang on the gap, and the coefficient above all on the assumption that electrons and holes have the same relaxation time. At 900 K they hold only for a perfect crystal, since a real one's defects can outnumber so few carriers. At 900 K the coefficient can be tens of μV/K off, since the sums count no state over 18 kT from the Fermi level. At 300 and 600 K the gap is too wide for the sums to give them.", "The remaining notes are on the crystal's structure and ground state.", "At its size, the gap in r²SCAN+rVV10 is typically 20 to 40% too narrow, by our tests, and can be under half the real one."]}, "run_times": {"this_property": ["r²SCAN single point, 2 runs (11 atoms): 7 s (32 k-points) and 19 s (162 k-points) on 4 vCPUs (AMD EPYC).", "r²SCAN single point with band energies (11 atoms, 32 k-points, bands at 77 k-points): 11 s on 16 vCPUs (AMD EPYC).", "r²SCAN single point with band energies, 2 runs (11 atoms, 32 k-points): 10 s (bands at 15 k-points) and 14 s (bands at 31 k-points) on 4 vCPUs (AMD EPYC).", "r²SCAN+SOC single point with band energies, 3 runs (11 atoms, 32 k-points): from 14 s (bands at 7 k-points) to 37 s (bands at 82 k-points) on 16 vCPUs (AMD EPYC), summing to 72 s.", "Gaussian-process model of a hybrid's correction to the bands, 3 runs: 1 to 2 s each on 4 vCPUs (AMD EPYC), summing to 4 s.", "HSE06+SOC single point with band energies, 2 runs (11 atoms, 16 k-points, light settings): 2.1 min (bands at 16 k-points) and 2.2 min (bands at 20 k-points) on 16 vCPUs (AMD EPYC).", "BoltzTraP2, band interpolation and Boltzmann transport (11 atoms, 10 bands, 92 irreducible k-points): 4 s on 4 vCPUs (AMD EPYC).", "BoltzTraP2, band interpolation and search for valleys (11 atoms, 10 bands, 92 irreducible k-points): 3 s on 4 vCPUs (AMD EPYC).", "Together these used 95 vCPU-minutes."]}}